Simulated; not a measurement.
{"formula": "Na2CdPdCl6", "space_group": "P1", "property": "spin–orbit splittings at the band edges", "method": {"name": "r²SCAN with spin–orbit coupling", "program": "dft", "known_error": "In our tests on 11 semiconductors with no atom heavier than tellurium, r²SCAN's split-off energies were typically 5% under the measured ones (in Carrier and Wei, arXiv:cond-mat/0403409), while its gaps are usually too narrow, and its spin splittings have had only one test against measurement (Sakano et al., arXiv:1205.3005)."}, "notes": ["The bands, and so the gap, were made self-consistent with spin–orbit coupling, with no atom moved.", "Coordinates of k are in the reciprocal axes of the conventional cell.", "The remaining notes are on the crystal's structure and ground state.", "In our tests on compounds of Rh, Ir, Pd, Pt or Au with oxygen or a halogen, the gap in r²SCAN+rVV10 was typically 30 to 50% narrower than HSE06's, which may itself be too wide."], "caution": "The crystal's structure or ground state is in some doubt; see the notes after the results.", "structure": {"cell": {"a": 6.373, "b": 6.905, "c": 6.852, "alpha": 63.57, "beta": 65.49, "gamma": 89.38}, "sites": [["Na", "1a", 0, 0, 0], ["Na", "1a", 0.4743, 0.504, 0.015], ["Cd", "1a", 0.7842, 0.4099, 0.4278], ["Pd", "1a", 0.2945, 0.926, 0.4141], ["Cl", "1a", 0.0703, 0.1635, 0.2674], ["Cl", "1a", 0.1962, 0.6975, 0.2832], ["Cl", "1a", 0.381, 0.164, 0.5391], ["Cl", "1a", 0.5461, 0.7126, 0.5338], ["Cl", "1a", 0.695, 0.2139, 0.8596], ["Cl", "1a", 0.8854, 0.633, -0.0119]], "relaxed_in": "r²SCAN+rVV10", "starting_structure": "a calculated one from the Alexandria database"}, "values": {"r²SCAN_gap_without_the_coupling_eV": 1.4, "r²SCAN_gap_with_the_coupling_eV": 1.38, "valence_top_at": "Γ", "conduction_bottom_at": "near k = (0.33, 0.5, 0.17)", "valence_spin_splitting_meV": 0, "valence_spin_splitting_coefficient_α_eV_Å": "under 0.05", "conduction_spin_splitting_meV": 1}, "ground_state": {"method": "r²SCAN+rVV10", "program": "dft", "energy_above_hull_meV_per_atom": 64, "magnetic_order": "none"}, "notes_on_the_results": {"notes": ["Without the coupling, neither edge is a threefold level that lies clear of the other bands, so no split-off energy is given.", "Spins at the valence edge: the band's two branches lie within 1 meV of each other. Near Γ they have no splitting that is linear in k, or one with a coefficient under 0.05 eV Å. The fit gives about 0.046, which is too small to be resolved here.", "Spins at the conduction edge: the band's two branches lie within 1 meV of each other. The edge is a valley away from the k-points at which time reversal makes them meet, so it has no linear coefficient.", "The remaining notes are on the crystal's structure and ground state.", "The crystal's relaxation moved far from the starting structure."]}, "run_times": {"this_property": ["r²SCAN single point (10 atoms, 48 k-points): 12 s on 4 vCPUs (Intel Xeon).", "r²SCAN single point (10 atoms, 180 k-points): 14 s on 16 vCPUs (Intel Xeon).", "r²SCAN single point with band energies, 2 runs (10 atoms, 48 k-points): 8 s (bands at 74 k-points) and 22 s (bands at 161 k-points) on 16 vCPUs (Intel Xeon).", "r²SCAN single point with band energies (10 atoms, 48 k-points, bands at 15 k-points): 18 s on 4 vCPUs (Intel Xeon).", "r²SCAN+SOC single point with band energies (10 atoms, 48 k-points, with a search for the band edges over many further k-points): 44 s on 16 vCPUs (Intel Xeon).", "Together these used 25 vCPU-minutes."]}}